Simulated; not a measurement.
{"formula": "ZnIn2Se3S", "space_group": "P1", "property": "refractive index and optical absorption", "method": {"name": "r²SCAN+rVV10 by independent particles, moved to HSE06's gap, without excitons, local fields, phonons or spin–orbit coupling", "program": "dft", "known_error": "In our tests on 54 crystals with direct gaps over 1.2 eV, it missed the refractive index measured below the gap by 3% on average, while Abbe numbers were about a quarter too high, and absorption near the edge was often only half the measured."}, "notes": ["The onsets share the error of HSE06's gap. In our tests on 150 semiconductors to which it gave 1 to 4 eV, HSE06 missed the measured gap by 0.3 eV on average, and was up to about 1 eV too narrow in ionic ones.", "The remaining notes are on the crystal's structure and ground state.", "The gap in r²SCAN+rVV10 is typically 20 to 30% too narrow, by our tests."], "caution": "Some of these results are doubtful; see the notes after them.", "structure": {"cell": {"a": 5.64, "b": 5.649, "c": 6.952, "alpha": 66.15, "beta": 66.18, "gamma": 89.61}, "sites": [["Zn", "1a", 0, 0, 0], ["In", "1a", 0.5071, 0.4895, 0.0034], ["In", "1a", 0.756, 0.2444, 0.5091], ["Se", "1a", 0.1366, 0.0735, 0.2685], ["Se", "1a", 0.3513, 0.8616, 0.7384], ["Se", "1a", 0.6067, 0.6475, 0.2692], ["S", "1a", 0.9011, 0.3707, 0.7541]], "relaxed_in": "r²SCAN+rVV10", "starting_structure": "a calculated one from the Open Quantum Materials Database"}, "values": {"refractive_index_at_long_wavelengths": 2.55, "electronic_permittivity": 6.5, "refractive_index_at_589_nm": 2.87, "refractive_index_at_589_nm_by_polarisation": {"at 62° from b": 2.77, "at 21° from c": 2.91, "at 45° from b": 2.93}, "birefringence_at_long_wavelengths": 0.05, "birefringence_at_589_nm": 0.157, "abbe_number": null, "onset_of_direct_absorption_at_1_per_μm_eV": 2.11, "onset_above_band_gap_eV": 0.05, "onset_of_direct_absorption_at_10_per_μm_eV": 3.16, "direct_absorption_at_589_nm_per_μm": 0.98, "efficiency_of_an_ideal_solar_cell_0.5_μm_thick_by_direct_absorption_percent": 19.7}, "ground_state": {"method": "r²SCAN+rVV10", "program": "dft", "energy_above_hull_meV_per_atom": 10, "magnetic_order": "none"}, "notes_on_the_results": {"notes": ["Every transition is moved up by 0.50 eV, which makes the least direct gap 2.06 eV, as in HSE06. That is also its band gap.", "The transition across r²SCAN+rVV10's least direct gap, at Γ, is allowed: its Kane energy 2|p|²/m is 6.39 eV, as a mean over polarisations. That is summed over the 2 transitions within about 0.03 eV of the lowest.", "Some polarisation reaches 1 per μm at 2.08 eV, and at 2.26 eV all of them do, a spread of 0.19 eV. The first polarisation lies at 34° from a and the last at 56° from b, 89° apart.", "Up to 9 eV, the mean ε₂, smoothed, has a peak of 11 at 6.0 eV.", "Light of 589 nm lies above the direct gap, so the index there is the real part of a complex one, which we haven't tested and which can change fast with the wavelength. The mean index rises by 0.1595 from 656 to 486 nm, for an Abbe number of 11.7, which doesn't count, since the crystal absorbs at or near those wavelengths.", "Sunlight (AM1.5G) offers 13.3 mA/cm² above the band gap of 2.06 eV, of which a film 500 nm thick on a mirror, with no reflection at its front, absorbs 12.2. With only the radiative loss of a perfect absorber with that gap, a film's efficiency would be 19.7%.", "Spin–orbit coupling, which is left out, narrows the band gap by 0.09 eV, and may move the onsets by as much."]}, "run_times": {"this_property": ["HSE06 single point (7 atoms, 4×4×4 k-mesh): 19 s on 16 vCPUs (AMD EPYC).", "r²SCAN+rVV10 single point with independent-particle optics, 2 runs (7 atoms, 100 k-points): 46 s (1 k-point for the optics, 14 empty bands) and 9.8 min (34 empty bands) on 4 vCPUs (AMD EPYC).", "Together these used 47 vCPU-minutes."]}}